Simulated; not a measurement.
{"formula": "YAgAu", "space_group": "Cmcm", "property": "plasma frequency and Fermi velocity", "method": {"name": "r²SCAN", "program": "The DFT code and BoltzTraP2 26.3.1", "known_error": "In our tests on 28 metals, its plasma frequencies missed the measured ones by 13% in the median and were mostly too high, most of all in the magnets Fe and FeSn, at 1.7 and 2.6 times the measured."}, "notes": ["BoltzTraP2 interpolated the bands from 276 irreducible k-points. The sums over the Fermi surface are at 300 K, without spin–orbit coupling. The plasma frequency is Drude's, unscreened. All electrons are taken to have one mean free path λ, which isn't calculated. Correlations that make electrons heavier are left out."], "values": {"plasma_frequency_eV": 4.33, "rms_fermi_velocity_1e5_m_per_s": 6.45, "resistivity_times_mean_free_path_1e-16_ohm_m2": 18.2, "lowest_plasma_frequency_eV": 4.21, "highest_plasma_frequency_eV": 4.48, "resistivity_times_mean_free_path_along_best_axis_1e-16_ohm_m2": 16.8, "resistivity_times_mean_free_path_along_worst_axis_1e-16_ohm_m2": 20.1}, "structure": {"cell": {"a": 5.253, "b": 9.096, "c": 5.285}, "sites": [["Y", "4c", 0, 0.2404, 0.25], ["Ag", "4c", 0, 0.5704, 0.25], ["Au", "4c", 0, 0.9053, 0.25]], "relaxed_in": "r²SCAN", "starting_structure": "a calculated one from the Open Quantum Materials Database"}, "ground_state": {"method": "r²SCAN", "program": "dft", "energy_above_hull_meV_per_atom": 0, "magnetic_order": "none"}, "notes_on_the_results": {"notes": ["The plasma frequency is 4.48 eV along c, 4.29 along a and 4.21 along b, with a root mean square of 4.33. On their own k-mesh, these sums have 0.36 states per eV and atom at the Fermi level.", "The resistivity times λ is 16.8 × 10⁻¹⁶ Ω m² along c, 18.0 along b and 20.1 along a, with a harmonic mean of 18.2."]}, "run_times": {"this_property": ["r²SCAN single point with band energies (6 atoms, 384 k-points, bands at 108 k-points): 17 s on 4 vCPUs (AMD EPYC).", "r²SCAN single point with band energies, 2 runs (6 atoms, 384 k-points): 10 s (bands at 320 k-points) and 11 s (bands at 276 k-points) on 16 vCPUs (AMD EPYC).", "BoltzTraP2, band interpolation and Boltzmann transport, 2 runs (6 atoms, 4 bands): 6 s (108 irreducible k-points) and 6 s (276 irreducible k-points) on 4 vCPUs (Intel Xeon).", "Together these used 7.5 vCPU-minutes."]}}